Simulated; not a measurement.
{"material": "amorphous SiO₂/largely crystalline HfO₂ with an oxide layer of 50% P and 50% U", "family": "dipole layers between amorphous silica and largely crystalline hafnia", "design": {"dopant": "U", "codopant": "P", "share": 50}, "added_cations_1e14_per_cm2": {"P": 3.63, "U": 3.63}, "method": "Learned potentials made this structure. NEP89 quenched the two films, and PET-MAD relaxed them, and then, with every mass set to 25 u, melted the middle of the stack at 5000 K, held it at 3200 K for 4.5 ps, cooled it to 1400 K in 9 ps and then to 100 K, and relaxed it. r²SCAN at 500 eV (PAW, Γ point, dipole correction) then relaxed it for up to 12 steps, towards 0.12 eV/Å. Atoms tagged 0 stayed where the potentials put them, and those tagged 2 moved as one body. The undoped stacks' and crystalline oxides' values were calculated beforehand in the DFT code, with the same PAW files. A threshold shift is the vacuum step of a blank, which is the same stack with a layer of HfO₂, less this stack's. In trials with P alone, no chain of bonds joined the silica to the hafnia in 3 of 16 cells. The shift of such a cell is that of two separate faces with the oxide between them, and not of a bonded gate stack.", "check_against_measurements": "This method missed its check: for six elements, differences between mean shifts were 0.32 V off, where 0.25 was allowed and predicting no change gives 0.44. That supports a large change's direction, and not its size. The other quantities are unchecked. No measured shift was compared for P. No measured shift was compared for U.", "limits": "There is no silicon channel, gate metal or fixed charge, and the layer was put at the interface by hand. The potentials have no explicit long-range electrostatics. PET-MAD's energies favour large dipoles more than r²SCAN's do, so it probably exaggerates differences between layers. The slab's free faces can set its gap. The melt's height is fixed by an assumed volume for each oxide, which the added thickness mostly repeats.", "note": "This is one small glass. Its step scatters from glass to glass by 0.6 to 1.2 V, depending on the layer, so only the mean of many is a prediction. A state's shares are as the DFT code divides it among the atoms, and another division would give other shares.", "zero_of_the_shifts": "The blank only adds HfO₂ to HfO₂, which should shift nothing, yet its vacuum step lies 0.26 ± 0.05 V from that of the stack with no layer, for an unknown cause. So the zero of these shifts is unsure by about that much, and those from the blank were mostly more negative than the measured ones.", "threshold_shift_of_all_cells_V": {"mean": -0.467, "standard_error": 0.073, "cells": 119, "mean_from_the_stack_with_no_layer": -0.19}, "r2SCAN": {"vacuum_step_hafnia_less_silica_eV": -1.21, "slab_gap_eV": 1.461, "highest_filled_state_shares": {"Si": 0.0, "O": 0.95, "Hf": 0.05, "U": 0.0, "P": 0.0}, "lowest_empty_state_shares": {"Si": 0.0, "O": 0.08, "Hf": 0.0, "U": 0.91, "P": 0.0}, "threshold_shift_V": -0.703, "largest_force_left_eV_per_angstrom": 1.317, "dopants": {"P": {"effective_coordination_number": 3.98, "oxygen_bond_angstrom": 1.541, "share_of_its_oxygens_on_Si": 0.06, "share_of_its_oxygens_on_Hf": 0.56}, "U": {"effective_coordination_number": 4.58, "oxygen_bond_angstrom": 2.023, "share_of_its_oxygens_on_Si": 0.16, "share_of_its_oxygens_on_Hf": 0.37}}, "Si_O_Si_bridges": 45, "oxygens_on_one_Si": 6, "O_O_bonds": 0}, "structure_from_the_learned_potentials": {"cell_angstrom": [10.5, 10.5, 30.0], "elements": "Si Si O O O O Si Si O Si Si Si O O Si O O O O O Si Si Si O Si Si O O Si Si O Si O O O O O Si Si O O O O O O O O O O O Si O Si O O O Si O O O Si O O O O O O O O Si Si O O O O O O O O Hf Hf O Hf Hf O O Hf O O Hf Hf O O O Hf O O O O O O O Hf O O Hf Hf Hf Hf O O Hf Hf O O O Hf Hf O O O O O O Hf O O Hf Hf O O O O Hf O O Hf O O O Hf O Hf O O O O O U O O P O O U U O P O O O O O P O O O O O O O P U O", "tags": "010100010111011111010101011000001110111100011011101101011010000110011010122222112222222112211212121211111112222112212221112122121212211111221111111111111111111111111111111111", "positions_angstrom": [[0.085, 1.847, 6.081], [1.012, 8.145, 9.121], [5.733, 1.923, 8.744], [1.327, 2.608, 11.081], [9.48, 2.924, 5.45], [9.494, 8.159, 6.021], [8.336, 3.964, 6.077], [0.645, 9.629, 11.855], [6.788, 7.422, 5.792], [2.956, 2.743, 11.048], [6.962, 1.729, 9.793], [3.563, 10.465, 12.236], [6.843, 3.628, 5.502], [3.345, 6.533, 11.341], [4.515, 7.624, 11.064], [3.33, 3.945, 12.086], [5.879, 7.133, 11.773], [9.998, 9.01, 17.592], [8.656, 5.58, 5.973], [8.223, 7.008, 13.101], [0.212, 9.227, 6.372], [0.206, 3.814, 11.058], [4.4, 2.756, 8.349], [9.401, 3.725, 11.993], [8.275, 7.118, 6.453], [8.659, 7.341, 9.6], [1.227, 9.054, 10.451], [4.267, 8.167, 5.01], [3.259, 9.254, 5.76], [3.869, 7.798, 8.129], [1.657, 8.867, 5.649], [5.261, 3.991, 5.763], [10.314, 2.394, 14.247], [8.02, 6.188, 10.536], [1.937, 10.36, 12.55], [4.216, 2.88, 5.138], [4.015, 9.081, 11.54], [6.034, 9.949, 14.017], [7.267, 6.307, 12.0], [3.542, 3.247, 9.612], [1.594, 2.156, 5.532], [10.28, 0.24, 5.885], [2.362, 7.375, 8.556], [4.769, 7.808, 9.467], [8.336, 1.332, 17.061], [8.092, 7.309, 8.073], [8.41, 1.524, 9.08], [3.66, 1.321, 11.335], [7.085, 3.069, 10.673], [3.715, 9.208, 7.331], [7.791, 3.444, 12.098], [8.244, 8.709, 10.4], [5.203, 6.975, 5.689], [7.019, 4.801, 12.522], [8.313, 3.641, 7.658], [7.371, 9.688, 12.928], [8.071, 9.962, 11.426], [0.012, 2.103, 7.683], [10.277, 7.144, 9.462], [4.516, 6.73, 7.129], [3.172, 1.799, 5.809], [5.078, 5.465, 5.064], [3.427, 1.845, 7.42], [1.08, 5.143, 11.473], [10.054, 3.752, 9.576], [3.462, 0.288, 5.253], [4.916, 3.97, 7.376], [4.71, 0.177, 13.375], [6.944, 0.418, 10.749], [9.313, 2.744, 8.551], [2.555, 5.376, 12.143], [0.502, 9.185, 7.991], [7.546, 10.082, 18.885], [4.423, 4.236, 23.177], [1.947, 2.481, 24.935], [4.756, 5.986, 24.989], [10.005, 2.478, 24.99], [1.947, 5.983, 24.936], [0.178, 3.558, 16.53], [5.223, 7.384, 16.285], [3.313, 9.483, 23.462], [7.196, 9.484, 24.934], [5.901, 7.732, 24.564], [0.649, 4.228, 24.565], [4.423, 0.734, 23.178], [1.895, 7.733, 22.976], [0.648, 7.729, 24.563], [9.446, 6.195, 17.563], [5.249, 7.303, 19.976], [0.651, 0.729, 24.565], [8.564, 9.482, 23.462], [7.036, 2.606, 19.47], [5.894, 2.342, 21.445], [9.675, 0.73, 23.177], [3.766, 5.878, 19.336], [7.146, 7.729, 22.976], [7.048, 6.728, 16.982], [1.947, 9.481, 24.935], [4.583, 6.072, 17.632], [7.197, 5.984, 24.936], [7.625, 2.207, 13.096], [3.096, 9.484, 21.27], [7.694, 3.185, 17.609], [2.558, 1.594, 16.894], [6.68, 0.405, 15.201], [6.996, 4.154, 20.867], [4.721, 2.528, 19.764], [3.312, 5.985, 23.462], [5.898, 0.732, 24.564], [4.755, 9.482, 24.989], [7.193, 2.481, 24.934], [4.481, 9.213, 19.528], [6.474, 0.365, 17.339], [10.006, 5.98, 24.987], [1.896, 4.232, 22.979], [3.174, 3.65, 18.728], [8.562, 2.479, 23.463], [8.563, 5.98, 23.462], [4.753, 2.485, 24.99], [8.333, 9.294, 21.283], [8.678, 2.894, 21.338], [4.722, 5.862, 14.843], [9.673, 4.228, 23.178], [5.15, 4.533, 20.158], [3.313, 2.484, 23.462], [7.145, 0.731, 22.978], [1.933, 9.626, 17.061], [5.898, 4.233, 24.566], [1.846, 0.768, 20.791], [7.143, 4.234, 22.979], [7.886, 5.95, 21.351], [1.896, 0.734, 22.977], [9.674, 7.731, 23.175], [6.958, 7.738, 20.931], [0.329, 7.362, 15.585], [2.856, 6.207, 21.22], [6.984, 0.655, 20.719], [3.3, 2.145, 21.128], [4.424, 7.734, 23.175], [10.005, 9.48, 24.989], [9.443, 9.388, 19.484], [5.568, 8.565, 14.654], [1.761, 7.896, 20.876], [5.82, 9.496, 21.078], [9.663, 10.414, 11.682], [7.555, 5.064, 18.745], [7.954, 3.462, 15.632], [8.063, 7.541, 19.159], [0.812, 7.525, 17.449], [0.238, 7.58, 19.555], [2.96, 7.139, 15.867], [8.036, 6.399, 18.083], [0.557, 9.705, 20.769], [5.377, 0.647, 19.318], [1.671, 3.618, 17.483], [9.276, 8.408, 14.277], [9.125, 0.942, 20.098], [9.673, 2.376, 20.241], [0.558, 2.37, 20.865], [5.182, 9.133, 17.525], [2.856, 7.897, 19.139], [9.737, 10.352, 14.648], [3.004, 0.253, 19.022], [3.216, 5.836, 15.066], [2.428, 5.873, 13.701], [0.209, 8.382, 12.833], [1.75, 5.685, 18.15], [5.886, 2.286, 17.361], [2.711, 4.58, 15.79], [9.597, 3.211, 18.98], [8.088, 8.532, 15.619], [2.039, 0.445, 17.769], [8.744, 1.738, 14.881], [0.847, 1.02, 18.57]]}, "structure_after_r2SCAN": {"cell_angstrom": [10.5, 10.5, 30.0], "elements": "Si Si O O O O Si Si O Si Si Si O O Si O O O O O Si Si Si O Si Si O O Si Si O Si O O O O O Si Si O O O O O O O O O O O Si O Si O O O Si O O O Si O O O O O O O O Si Si O O O O O O O O Hf Hf O Hf Hf O O Hf O O Hf Hf O O O Hf O O O O O O O Hf O O Hf Hf Hf Hf O O Hf Hf O O O Hf Hf O O O O O O Hf O O Hf Hf O O O O Hf O O Hf O O O Hf O Hf O O O O O U O O P O O U U O P O O O O O P O O O O O O O P U O", "tags": "010100010111011111010101011000001110111100011011101101011010000110011010122222112222222112211212121211111112222112212221112122121212211111221111111111111111111111111111111111", "positions_angstrom": [[0.085, 1.847, 6.081], [1.006, 8.132, 9.116], [5.733, 1.923, 8.744], [1.287, 2.546, 11.02], [9.48, 2.924, 5.45], [9.494, 8.159, 6.021], [8.336, 3.964, 6.077], [0.598, 9.594, 11.874], [6.788, 7.422, 5.792], [2.916, 2.634, 10.988], [6.958, 1.693, 9.789], [3.521, 10.378, 12.195], [6.843, 3.628, 5.502], [3.403, 6.386, 11.291], [4.511, 7.543, 11.043], [3.334, 3.78, 12.071], [5.892, 7.087, 11.742], [10.151, 8.634, 17.171], [8.656, 5.58, 5.973], [8.192, 6.936, 13.078], [0.212, 9.227, 6.372], [0.204, 3.784, 11.046], [4.4, 2.756, 8.349], [9.405, 3.736, 11.999], [8.275, 7.118, 6.453], [8.679, 7.297, 9.584], [1.182, 9.014, 10.471], [4.267, 8.167, 5.01], [3.259, 9.254, 5.76], [3.869, 7.798, 8.129], [1.657, 8.867, 5.649], [5.261, 3.991, 5.763], [10.554, 2.043, 13.797], [8.037, 6.136, 10.516], [1.909, 10.282, 12.581], [4.216, 2.88, 5.138], [3.953, 8.964, 11.547], [5.991, 9.875, 13.921], [7.248, 6.227, 11.949], [3.523, 3.23, 9.599], [1.594, 2.156, 5.532], [10.28, 0.24, 5.885], [2.362, 7.375, 8.556], [4.776, 7.775, 9.46], [8.383, 1.362, 16.771], [8.092, 7.309, 8.073], [8.41, 1.524, 9.081], [3.574, 1.179, 11.206], [7.082, 3.001, 10.714], [3.715, 9.208, 7.331], [7.809, 3.393, 12.114], [8.281, 8.662, 10.39], [5.203, 6.975, 5.689], [7.012, 4.743, 12.526], [8.313, 3.641, 7.658], [7.372, 9.578, 12.876], [8.075, 9.921, 11.394], [0.012, 2.103, 7.683], [10.291, 7.098, 9.43], [4.516, 6.73, 7.129], [3.172, 1.799, 5.809], [5.078, 5.465, 5.064], [3.427, 1.845, 7.42], [1.116, 5.077, 11.475], [10.028, 3.762, 9.578], [3.462, 0.288, 5.253], [4.916, 3.97, 7.376], [4.72, 0.176, 13.261], [6.935, 0.359, 10.715], [9.313, 2.744, 8.551], [2.616, 5.238, 12.098], [0.502, 9.185, 7.991], [7.969, 9.924, 18.57], [4.81, 3.967, 22.917], [2.334, 2.212, 24.675], [5.143, 5.717, 24.729], [10.393, 2.21, 24.73], [2.334, 5.714, 24.676], [0.439, 3.563, 16.072], [5.927, 7.219, 16.016], [3.7, 9.214, 23.202], [7.583, 9.216, 24.674], [6.288, 7.463, 24.304], [1.036, 3.959, 24.305], [4.81, 0.465, 22.918], [2.282, 7.465, 22.716], [1.035, 7.461, 24.304], [9.945, 5.776, 17.527], [5.59, 7.023, 19.758], [1.039, 0.46, 24.305], [8.951, 9.213, 23.202], [7.464, 2.27, 19.171], [6.24, 2.095, 21.136], [10.063, 0.462, 22.917], [4.092, 5.645, 19.028], [7.533, 7.46, 22.717], [7.571, 6.085, 16.717], [2.334, 9.212, 24.675], [4.927, 6.106, 17.328], [7.584, 5.716, 24.676], [7.732, 2.166, 13.143], [3.47, 9.206, 20.993], [7.492, 3.115, 17.324], [1.99, 1.384, 16.851], [6.657, 0.257, 15.117], [7.332, 3.857, 20.613], [4.921, 2.249, 19.507], [3.699, 5.716, 23.202], [6.285, 0.463, 24.304], [5.142, 9.213, 24.729], [7.58, 2.212, 24.674], [4.807, 8.91, 19.304], [6.671, 0.144, 17.17], [10.393, 5.711, 24.727], [2.283, 3.964, 22.719], [3.299, 3.394, 18.508], [8.95, 2.21, 23.203], [8.95, 5.711, 23.202], [5.14, 2.217, 24.73], [8.693, 9.03, 20.976], [9.181, 2.9, 20.946], [4.871, 5.877, 14.714], [10.06, 3.959, 22.918], [5.497, 4.224, 19.716], [3.7, 2.216, 23.202], [7.532, 0.463, 22.718], [2.246, 9.361, 16.734], [6.285, 3.965, 24.306], [2.129, 0.406, 20.651], [7.53, 3.965, 22.719], [8.191, 5.682, 21.111], [2.283, 0.466, 22.717], [10.061, 7.462, 22.915], [7.331, 7.468, 20.672], [0.249, 7.05, 15.284], [3.224, 5.931, 20.911], [7.316, 0.39, 20.446], [3.62, 1.821, 20.921], [4.811, 7.465, 22.916], [10.393, 9.211, 24.729], [9.868, 9.221, 19.24], [5.415, 8.473, 14.435], [2.099, 7.627, 20.625], [6.187, 9.22, 20.802], [9.644, 10.412, 11.678], [7.99, 4.747, 18.672], [8.192, 3.502, 15.473], [8.388, 7.26, 18.857], [1.109, 7.339, 17.034], [0.616, 7.527, 19.19], [2.847, 6.89, 15.807], [8.515, 6.023, 17.925], [0.875, 9.346, 20.866], [5.659, 0.364, 19.074], [1.749, 3.541, 17.312], [9.157, 8.293, 14.304], [9.441, 0.75, 20.043], [10.075, 2.159, 19.912], [0.995, 2.067, 20.467], [5.628, 8.839, 17.33], [3.215, 7.68, 18.904], [9.64, 10.153, 14.759], [3.194, 0.151, 18.714], [3.381, 5.682, 15.004], [2.56, 5.689, 13.664], [0.095, 8.368, 12.855], [2.085, 5.525, 17.962], [5.806, 2.147, 17.238], [3.06, 4.337, 15.7], [10.147, 2.837, 18.557], [7.684, 8.255, 15.508], [2.057, 0.059, 17.625], [9.076, 1.801, 14.798], [0.822, -0.008, 18.569]]}, "run_times": ["melt and quench of 2 cells with the learned potential PET-MAD, 64 runs (174 atoms): 2,369 to 5,615 s each on 4 vCPUs (AMD EPYC, Intel Xeon).", "r²SCAN relaxation, 128 runs (174 atoms): 483 to 8,116 s each on 16 vCPUs (AMD EPYC, Intel Xeon).", "HSE06 single point, 4 runs (174 atoms): 619 to 844 s each on 16 vCPUs (AMD EPYC)."]}